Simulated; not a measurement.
{"formula": "LaNi3PtB", "space_group": "P6/mmm", "property": "electric field gradients and quadrupole couplings", "method": {"name": "r²SCAN", "program": "our DFT code", "known_error": "These runs use's own PAW data, which differ from the ground state's."}, "notes": ["The gradients are for atoms at rest. Vzz is the tensor's principal value of largest size. A coupling is the size of eQVzz/h, for the isotope's tabulated quadrupole moment Q (Stone, IAEA, INDC(NDS)-0833, 2021). A site's number counts its element's sites in the structure's order.", "Spin–orbit coupling is left out, which can move the gradients at and beside Pt. In our tests it moved some heavy elements' by next to nothing, and Bi's in Bi₂Se₃ by over half.", "We haven't compared a gradient at Pt with measurement, so the known error doesn't cover it."], "caution": "Some of these results are doubtful; see the notes after them.", "values": {"sites": {"La1": {"Vzz_1e21_V_per_m2": 23.2, "asymmetry": 0.0, "isotope": "139La", "quadrupole_coupling_size_MHz": 115, "highest_NQR_line_MHz": 24.7}, "La2": {"Vzz_1e21_V_per_m2": 30.3, "asymmetry": 0.0, "isotope": "139La", "quadrupole_coupling_size_MHz": 151, "highest_NQR_line_MHz": 32.3}, "Ni": {"Vzz_1e21_V_per_m2": 3.64, "asymmetry": 0.44, "isotope": "61Ni", "quadrupole_coupling_size_MHz": 14.2, "highest_NQR_line_MHz": 7.35}, "Pt": {"Vzz_1e21_V_per_m2": -17.7, "asymmetry": 0.0, "Vzz_axis": "along c"}, "B": {"Vzz_1e21_V_per_m2": -0.35, "asymmetry": 0.0, "isotope": "11B", "quadrupole_coupling_size_MHz": 0.339, "highest_NQR_line_MHz": 0.169}}}, "structure": {"cell": {"a": 5.19, "c": 7.109}, "sites": [["La", "1a", 0, 0, 0], ["La", "1b", 0, 0, 0.5], ["Ni", "6i", 0.5, 0, 0.3066], ["Pt", "2c", "1/3", "2/3", 0], ["B", "2d", "1/3", "2/3", 0.5]], "relaxed_in": "r²SCAN", "starting_structure": "a calculated one from the Open Quantum Materials Database"}, "ground_state": {"method": "r²SCAN", "program": "our DFT code", "energy_above_hull_meV_per_atom": 37, "magnetic_order": "none"}, "notes_on_the_results": {"notes": ["By Löwdin's projections in our DFT code, Pt's d orbitals hold 9.06 electrons, and dxy + dx²−y² − (dxz + dyz)/2 − dz² is +0.07, with z along the axis of Vzz. These counts move charge from anions to cations, so they compare only between sites with like neighbours, and to about 0.03 electron. A positive imbalance makes Vzz more positive, but uneven p orbitals, which aren't counted, often outweigh it.", "The gradient at Pt is what is left of large parts that cancel.", "The gradient at Ni is less sure than the known error says. In our repeats of gradients over 0.3 × 10²¹ V/m² that passed our other checks, our DFT code's and VASP's sizes differed by over a quarter at 17 of 48 sites of Ni, against 4% of the sites of most other elements.", "At La1, La2, Ni and B, a coarser mesh of k-points may change the gradient by up to a quarter, or by 0.04 × 10²¹ V/m² where it is small."]}, "run_times": {"this_property": ["Our DFT code, r²SCAN single point with electric field gradients (12 atoms, 1,296 k-points): 43 s on 4 vCPUs (Intel Xeon).", "Our DFT code, r²SCAN single point with electric field gradients on a coarser k-mesh as a check (12 atoms, 700 k-points): 48 s on 4 vCPUs (Intel Xeon).", "Our DFT code, r²SCAN single point (12 atoms, 700 k-points): 50 s on 4 vCPUs (Intel Xeon).", "Together these used 9.4 vCPU-minutes."]}}